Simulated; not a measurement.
{"material": "amorphous Sn₁₅Ge₁₂Se₇₃", "family": "infrared chalcogenide glasses", "design": {"base": "Se", "second": "Ge", "second_percent": 12, "third": "Sn", "third_percent": 15, "fourth": null, "fourth_percent": 0}, "nominal_atomic_percent": {"Ge": 12.0, "Se": 73.0, "Sn": 15.0}, "method": "One cell of this glass, which learned potentials quenched from the melt and DFT then relaxed. One cell's values scatter about the glass's. The melts were cooled under a load, which was chosen to bring six trial glasses near their measured densities. So fast a quench leaves more disorder than a real glass has, and the composition may really crystallise or unmix. VASP then calculated the cells in r²SCAN+rVV10 at one k-point, without spin. A cell counts as relaxed if no force is over 0.15 eV/Å. A learned potential proposes how the ions follow a strain or a field, and directions in which it slides are pinned. That can leave one cell's modulus a fifth too high. The moduli are Voigt's averages, an upper bound. Neighbours are counted within 0.4 Å of the sum of their covalent radii but not across four-membered rings, and their means are over the atoms. The mean bond length averages each kind of bond's median. The formation energy is from the elements' crystals and molecules, whose runs had their own cutoff and k-meshes, with no correction. The electrons' responses are plain r²SCAN's. The spectrum is of independent electrons on a finer mesh, with the empty bands raised by HSE06's shift. Tauc's line is fitted where α is 100,000 to 400,000 per cm. The index is at 1550 nm, from that spectrum alone. The index leaves out the defects' absorption, below the Tauc gap or under 0.25 eV in r²SCAN. A nearly gapless cell's index can be a fifth from the others'.", "check_against_measurements": {"summary": "Against measurements on chalcogenide films and glasses, this method's mean error, and its root-mean-square error in a change, were: density 3% low and 4% (32 cases, and 1 with no value); Young's modulus 14% low and 20% (32 cases); index 7% high and 11% (18 cases); dielectric constant κ 4% high and 24% (8 cases, and 2 with no value); Tauc gap 22% low and 29% (27 cases). Over amorphous materials of all sorts, they were 1% high and 2% for 50 bond lengths, and 1% high and 13% for 53 coordination numbers. Between like materials the Tauc gap did no better than predicting no change. There were too few cases to judge dielectric constant κ. No formation energy or thermal conductivity was compared.", "properties": {"density": {"bar": "met", "least_change_taken_as_resolved": "10%"}, "Young's modulus": {"bar": "missed, with an error in a change of 20%, against a bar of 13% and 44% for predicting no change", "least_change_taken_as_resolved": "22%"}, "refractive index": {"bar": "missed, with an error in a change of 11%, against a bar of 3.5% and 22% for predicting no change", "least_change_taken_as_resolved": "13%"}, "mean bond length": {"bar": "missed, with an error in a change of 2.7% among films, against a bar of 2% and 22% for predicting no change", "least_change_taken_as_resolved": "4%"}, "mean coordination number": {"bar": "missed, with an error in a change of 13% (15% among films), against a bar of 10% and 69% for predicting no change", "least_change_taken_as_resolved": "17%"}}, "failed": {"Tauc gap, between like materials": "an error in a change of 29%, against a bar of 9% and 24% for predicting no change"}}, "atoms_in_the_cell": {"Ge": 12, "Se": 73, "Sn": 15}, "density_g_per_cm3": 4.592, "youngs_modulus_gpa": 15.327, "mean_coordination": 2.52, "mean_bond_length_angstrom": 2.467, "formation_energy_ev_per_atom": -0.194, "static_dielectric_constant": 12.967, "refractive_index": 2.715, "tauc_gap_ev": 1.273, "bulk_modulus_gpa": 12.456, "shear_modulus_gpa": 5.918, "electronic_dielectric_constant": 7.03, "hse06_gap_between_levels_at_gamma_ev": 1.215, "failures": [], "structure_from_the_learned_potential": {"cubic_cell_side_angstrom": 14.436, "positions_angstrom": {"Ge": [[1.798, 2.617, 2.113], [0.19, 2.231, 13.21], [3.842, 13.493, 6.088], [10.172, 1.617, 2.868], [0.413, 8.799, 10.965], [6.963, 13.916, 11.833], [7.781, 9.132, 0.622], [0.522, 8.775, 0.225], [13.3, 3.112, 4.02], [4.075, 9.006, 1.032], [11.348, 5.221, 8.611], [5.556, 6.403, 8.961]], "Se": [[9.084, 13.235, 12.695], [0.616, 11.094, 14.274], [0.571, 10.27, 4.974], [4.617, 10.98, 14.29], [10.977, 6.161, 10.803], [7.126, 0.937, 10.018], [12.708, 2.924, 14.31], [4.471, 11.296, 6.637], [6.14, 11.783, 11.077], [8.483, 10.148, 7.429], [10.883, 7.4, 14.386], [8.114, 9.384, 12.795], [5.63, 0.668, 6.506], [7.667, 11.387, 1.463], [12.866, 13.505, 13.31], [10.649, 6.546, 5.153], [0.154, 1.308, 3.235], [13.688, 7.859, 12.837], [4.314, 12.538, 9.827], [0.984, 4.413, 12.368], [12.265, 6.646, 6.852], [3.098, 9.211, 3.196], [8.141, 12.994, 5.053], [5.974, 7.632, 1.098], [2.732, 7.118, 6.886], [6.54, 3.614, 0.879], [12.307, 2.632, 6.077], [6.977, 8.984, 4.517], [4.722, 8.143, 7.569], [3.96, 2.517, 3.219], [5.728, 4.434, 7.566], [11.403, 3.7, 2.685], [3.399, 2.153, 10.479], [13.684, 10.104, 6.852], [10.708, 2.066, 11.204], [4.346, 5.996, 10.915], [10.974, 10.357, 4.481], [8.327, 5.122, 0.255], [2.115, 3.147, 6.512], [8.458, 2.438, 4.34], [13.751, 8.304, 2.164], [5.639, 0.498, 13.478], [2.514, 7.526, 0.043], [14.226, 0.382, 11.78], [2.652, 13.253, 11.367], [0.243, 5.057, 4.089], [0.745, 10.999, 8.492], [0.182, 7.077, 9.384], [4.515, 4.775, 3.469], [7.577, 5.716, 12.596], [11.185, 11.49, 0.397], [7.671, 3.716, 11.406], [14.262, 12.023, 3.584], [13.264, 13.945, 8.808], [13.738, 10.793, 10.308], [9.602, 8.061, 1.789], [7.579, 7.381, 9.74], [9.576, 0.642, 7.416], [5.202, 12.774, 2.965], [9.152, 1.196, 0.759], [0.95, 4.825, 1.858], [8.737, 7.812, 7.72], [13.164, 3.717, 9.072], [3.149, 13.617, 3.837], [9.748, 12.413, 10.463], [9.321, 4.279, 7.941], [2.728, 9.104, 11.115], [11.437, 14.164, 3.458], [2.092, 1.522, 0.019], [13.151, 13.697, 6.481], [10.502, 11.229, 7.963], [4.736, 4.344, 14.092], [2.187, 14.09, 7.636]], "Sn": [[2.629, 11.085, 12.698], [10.822, 9.592, 12.801], [7.456, 13.371, 8.242], [2.311, 4.713, 9.727], [12.482, 10.573, 2.347], [8.551, 10.838, 3.782], [3.712, 1.732, 7.921], [5.406, 2.718, 12.143], [4.978, 10.544, 4.244], [3.779, 4.977, 5.925], [13.425, 5.391, 10.976], [10.65, 13.129, 5.863], [10.882, 0.151, 9.578], [11.107, 0.977, 13.499], [10.199, 3.991, 5.47]]}}, "structure_relaxed_by_dft": {"cubic_cell_side_angstrom": 14.492, "positions_angstrom": {"Ge": [[1.855, 2.575, 2.174], [0.233, 2.345, 13.285], [3.899, 13.486, 6.044], [10.233, 1.683, 2.908], [0.381, 8.752, 11.073], [6.936, 14.121, 11.917], [7.759, 9.188, 0.586], [0.453, 8.845, 0.265], [13.379, 3.177, 4.045], [4.054, 9.062, 1.032], [11.462, 5.181, 8.706], [5.543, 6.485, 8.922]], "Se": [[9.079, 13.429, 12.784], [0.497, 11.145, 14.26], [0.701, 10.507, 4.946], [4.527, 11.071, 14.355], [11.108, 6.101, 10.923], [7.1, 0.978, 10.026], [12.758, 3.041, 14.327], [4.617, 11.307, 6.596], [6.142, 11.936, 11.262], [8.548, 10.166, 7.275], [10.874, 7.475, 0.032], [8.197, 9.515, 12.843], [5.618, 0.636, 6.583], [7.726, 11.447, 1.474], [12.975, 13.774, 13.076], [10.713, 6.594, 5.293], [0.135, 1.337, 3.268], [13.695, 7.831, 12.962], [4.293, 12.564, 9.948], [1.132, 4.444, 12.402], [12.368, 6.619, 6.96], [3.164, 9.243, 3.239], [8.225, 12.931, 5.067], [5.936, 7.67, 0.978], [2.663, 6.94, 6.858], [6.474, 3.694, 0.793], [12.407, 2.704, 6.119], [7.089, 8.94, 4.427], [4.497, 8.177, 7.618], [4.014, 2.365, 3.278], [5.928, 4.581, 7.507], [11.466, 3.788, 2.737], [3.308, 2.134, 10.485], [13.878, 9.865, 6.74], [10.663, 2.162, 11.179], [4.311, 5.944, 10.828], [11.087, 10.382, 4.557], [8.291, 5.183, 0.187], [2.207, 3.091, 6.594], [8.512, 2.535, 4.364], [13.776, 8.45, 2.251], [5.551, 0.635, 13.501], [2.447, 7.606, 0.07], [14.254, 0.693, 11.642], [2.593, 13.272, 11.439], [0.318, 5.091, 4.134], [0.656, 10.871, 8.516], [0.237, 7.012, 9.481], [4.675, 4.608, 3.483], [7.607, 5.782, 12.544], [11.276, 11.614, 0.44], [7.649, 3.753, 11.388], [14.244, 12.254, 3.653], [13.079, 13.509, 8.909], [13.674, 10.654, 10.322], [9.523, 8.122, 1.83], [7.481, 7.583, 9.766], [9.599, 0.59, 7.442], [5.351, 12.755, 2.91], [9.253, 1.258, 0.774], [1.158, 4.837, 1.951], [8.784, 7.893, 7.813], [13.31, 3.678, 9.146], [3.251, 13.561, 3.771], [9.689, 12.511, 10.56], [9.458, 4.213, 8.025], [2.695, 9.115, 11.183], [11.515, 14.336, 3.571], [2.074, 1.506, 0.046], [13.165, 13.704, 6.599], [10.51, 11.261, 8.096], [4.642, 4.458, 14.108], [2.167, 13.966, 7.585]], "Sn": [[2.557, 11.092, 12.754], [10.912, 9.668, 12.955], [7.576, 13.326, 8.458], [2.258, 4.722, 9.549], [12.548, 10.73, 2.405], [8.695, 10.814, 3.744], [3.668, 1.528, 8.009], [5.337, 2.873, 12.141], [5.116, 10.544, 4.205], [3.911, 4.875, 5.929], [13.549, 5.327, 11.095], [10.698, 13.11, 5.951], [10.874, 0.17, 9.63], [11.142, 1.104, 13.477], [10.288, 4.034, 5.512]]}}, "run_times": ["melt and quench on a learned NEP in LAMMPS, and an anneal on PET-MAD-S 1.6, 6 runs (100 atoms): 1,253 to 1,322 s each on 4 vCPUs (AMD EPYC).", "r²SCAN+rVV10 relaxation in VASP, 6 runs (100 atoms): 561 to 1,603 s each on 16 vCPUs (AMD EPYC, Intel Xeon).", "r²SCAN response to a field in VASP, 4 runs (100 atoms): 1,561 to 3,301 s each on 16 vCPUs (AMD EPYC).", "r²SCAN+rVV10 force constants in VASP, 4 runs (100 atoms): 456 to 831 s each on 16 vCPUs (AMD EPYC).", "r²SCAN+rVV10 elastic constants in VASP, 6 runs (100 atoms): 679 to 1,385 s each on 16 vCPUs (AMD EPYC).", "HSE06 levels in VASP, 4 runs (100 atoms): 167 to 282 s each on 16 vCPUs (AMD EPYC).", "r²SCAN optical spectrum in VASP, 4 runs (100 atoms): 372 to 634 s each on 16 vCPUs (AMD EPYC)."]}